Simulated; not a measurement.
{"formula": "Fr2SnPo3", "space_group": "C2/m", "property": "Bader charges", "method": {"name": "r²SCAN+rVV10, with Bader's analysis of the density", "program": "our DFT code", "known_error": "In our tests on over 100 crystals, our DFT code's and VASP's mean charges of an element differed by 0.01 e in the median, and by about 0.3 e at most, in perchlorates, where our DFT code's match a calculation with all the electrons."}, "notes": ["Sites are numbered by element in the order of the structure's list, and are given only where an element's atoms differ by 0.05 e or more.", "A Bader charge is not an oxidation state: in a salt it's usually smaller, and in an alloy it also counts how the atoms share the space.", "Our own script averages the atoms' charges, and gives any maximum of the density on a bond between two like atoms of a non-metal or metalloid to those atoms.", "The values leave out spin–orbit coupling.", "The remaining notes are on the crystal's structure and ground state.", "Nearly all the compounds of Fr and Po from which the hull is built are copies of like elements' compounds, so a missing competing phase is likelier than usual.", "The ground state's two gaps alone don't show whether spin–orbit coupling has inverted the bands.", "Without spin–orbit coupling, the gap in r²SCAN+rVV10 of a compound of Pb, Bi or Po can be far wider than the real one, as it is in PbTe and Bi₂Te₃.", "With spin–orbit coupling a gap in r²SCAN+rVV10 is usually too narrow, unless the bands are inverted, so it needn't be nearer the real one than the gap without."], "structure": {"cell": {"a": 14.887, "b": 8.039, "c": 11.22, "beta": 118.34}, "sites": [["Fr", "4i", 0.1073, 0, 0.3752], ["Fr", "4i", 0.2971, 0, 0.1505], ["Sn", "4i", 0.3858, 0, 0.8056], ["Po", "4g", 0, 0.235, 0], ["Po", "4i", 0.184, 0, 0.7586], ["Po", "4i", 0.4154, 0, 0.5754]], "relaxed_in": "r²SCAN+rVV10", "starting_structure": "a guess, made by putting other elements into another crystal's structure, with its cell estimated from like compounds, by learned potentials and a fit to DFT's volumes"}, "values": {"mean_charges_e": {"Fr": 0.76, "Sn": 0.54, "Po": -0.69}, "charges_of_unlike_sites_e": {"Po1": -0.59, "Po2": -0.78, "Po3": -0.68}, "mean_basin_volumes_Å3": {"Fr": 47.2, "Sn": 29.0, "Po": 57.4}}, "ground_state": {"method": "r²SCAN+rVV10", "program": "our DFT code", "energy_above_hull_meV_per_atom": 28, "magnetic_order": "none"}, "run_times": {"this_property": ["Our DFT code, r²SCAN+rVV10 single point with Bader charges (12 atoms, 72 k-points): 22 s on 16 vCPUs (AMD EPYC)."]}}